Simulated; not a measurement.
{"formula": "LaCuAs2", "space_group": "Fmm2", "property": "optical response and colour of a metal", "method": {"name": "r²SCAN", "program": "our DFT code", "known_error": "In our tests on 21 metals, its reflectance near 633 nm missed the measured one by 4 percentage points in the median, but by 19 to 28 in copper, TiN and AuAl₂, and in an earlier test by 38 in VN."}, "notes": ["The spectrum is that of independent particles, without local fields or spin–orbit coupling. The free electrons' damping isn't calculated, but taken as 0.1 eV. The transitions between bands are smeared by 0.1 eV, and their lifetimes, which would smooth peaks and dips, are left out.", "A reflectance is a flat surface's at normal incidence, and the colour is that of its mirror reflection in daylight. They and ε are means over polarisations. The film is free-standing and has that mean ε, and the sunlight is AM1.5G. The sphere is far smaller than the wavelength, and a value for a range is a mean over photon energy.", "r²SCAN puts the filled d bands of Cu too high, so any transitions from them begin too low, in a true metal by some tenths of an eV. r²SCAN misplaces the f levels of La, so the transitions from or to them are unreliable.", "The lowest plasmon is taken as the first energy at which ε₁ rises through zero with an ε₂ under 2, or under 5 if that zero is sharp. The strongest peak of energy loss can lie far higher. Over 8 eV ε₁ often grazes zero, so the plasmon can be many eV wide, and another zero could have counted. Its energy hasn't been tested against measurement."], "structure": {"cell": {"a": 5.695, "b": 20.676, "c": 5.697}, "sites": [["La", "8c", 0, 0.1203, 0], ["Cu", "8b", 0.25, 0.25, 0.249], ["As", "8c", 0, 0.1788, 0.4994], ["As", "8d", 0.2207, 0, 0.2684]], "relaxed_in": "r²SCAN", "starting_structure": "a guess, made by putting other elements into another crystal's structure, and relaxing or resizing it with learned potentials"}, "values": {"unscreened_plasma_energy_of_free_electrons_eV": 3.48, "least_unscreened_plasma_energy_over_polarisations_eV": 0.79, "polarisation_of_plasmon_and_onset": "along c", "lowest_plasmon_eV": 14.99, "interband_onset_eV": null, "reflectance_percent": {"450 nm": 47, "550 nm": 47, "633 nm": 44, "650 nm": 44}, "permittivity_at_633_nm": {"ε1": 12, "ε2": 14}, "interband_ε2": {"0.5 eV": 5.4, "0.75 eV": 9.7, "1 eV": 13, "1.25 eV": 9.2, "1.5 eV": 11, "2 eV": 14, "3 eV": 18, "5 eV": 9.5}, "colour_CIELAB": {"L*": 73, "a*": -2, "b*": -1, "C*": 2}, "sunlight_absorbed_by_an_opaque_piece_percent": 53, "daylight_through_a_10_nm_film_percent": 26, "width_of_hyperbolic_range_eV": 0.53, "absorption_of_a_small_sphere_in_water_um2_per_um3": {"400 to 700 nm": 11, "700 to 1350 nm": 5.0}, "mean_interband_ε2_from_800_to_2500_nm": 9.9}, "ground_state": {"method": "r²SCAN", "program": "our DFT code", "energy_above_hull_meV_per_atom": 0, "magnetic_order": "none"}, "notes_on_the_results": {"notes": ["The free electrons' plasma energy is 3.48 eV (2.3 along a, 0.8 along b and 5.5 along c). The plasmon is given for light polarised along c, where the crystal conducts best. That polarisation's ε₁ first rises through zero at 1.39 eV, but with an ε₂ of 11 that is too damped to count as a plasmon. The lowest zero that is sharp, or has little loss, is the plasmon at 14.99 eV.", "Up to 8 eV, the mean ε₂ of the transitions between bands has local peaks of 15 at 0.9 eV and 18 at 3.0 eV. For light polarised along c, the ε₂ of the transitions between bands is already over 1 at 0.3 eV, the lowest energy that is looked at, so no onset is given. A clear window, in which it stays under 1 just above the plasmon, is looked for only where the plasmon lies under 5 eV.", "At 633 nm, by axis, ε is 20 + 19i along a, 14 + 8.4i along b and 3.0 + 14i along c. Depending on the polarisation, it reflects 49% along a, 38% along b and 44% along c, a contrast of 11 points.", "The absorption of a small sphere of it in water has no strong, clear peak between 0.5 and 5 eV, but rises to 50 μm² per μm³ by 5 eV. The sphere's plasmon needs ε₁ near −3.5 and a small ε₂.", "From 0.3 eV, the lowest energy that is looked at, to 0.83 eV the crystal is hyperbolic: ε₁ is negative for one polarisation and positive for another, and in both larger in size than ε₂. The loss matters least at 0.48 eV, where ε is −0.62 + 9.1i along a, 19 + 3.1i along b and −104 + 36i along c. Its upper end is set by the negative ε₁, and just beyond it ε is −20 + 21i along c.", "The remaining notes are on the crystal's structure and ground state.", "An estimate puts this formula's other structure higher. It rests on a stored DFT result in VASP's r²SCAN, shifted by a fit to the scale of our DFT code's r²SCAN. Only the shift depends on a structure that a learned potential relaxed."]}, "run_times": {"this_property": ["Our DFT code, r²SCAN single point with independent-particle optics (8 atoms, 448 k-points, 112-point k-mesh for the optics, 134 bands, k·p interpolation between the k-points): 2.1 min on 4 vCPUs (AMD EPYC)."]}}